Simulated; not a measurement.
{"formula": "LaCoO3", "space_group": "R-3c", "property": "point defect", "of": {"defect": "interstitial O"}, "method": {"name": "HSE06 supercell at one k-point, with the atoms held where r²SCAN left them after a search in PBEsol, and corrected for its size", "program": "VASP 6.6.1, with our DFT code for the band gap and the permittivities, and pydefect 0.10.1 for the correction"}, "notes": ["Charges from 0 to −2 were calculated, in a supercell of 80 atoms whose images lie 10.7 Å apart. There, at one mean-value k-point, away from Γ, VASP relaxed eight defect structures with PBEsol, and then, with r²SCAN, the best at each charge that the defect held. A relaxation stops, often at its first step in the second functional, once it is predicted to gain under 4 meV more in the first or 8 meV in the second, and that gain is counted. One that runs out of steps may have up to 50 meV left. The size correction (after Kumagai and Oba) uses a static permittivity of 28 to 31 by axis.", "VASP then ran HSE06 on one of the defect's structures and on the perfect cell, with the atoms held. Those are the states that were stable in r²SCAN or might become so, and the hybrid hasn't tested any other charge. The valence-band top is the perfect cell's highest level, moved by r²SCAN's step from its k-point to the true top, and the gap of 2.7 eV is HSE06's by our DFT code.", "Only its likeliest places were calculated, so a lower one may have been missed. Only the nearest neighbours are listed, so longer bonds may be left out. The host's Co may turn high-spin beside a defect, which wasn't sought, so lower states may have been missed.", "HSE06 may make the gap of a non-magnetic compound of Co far too wide, as it does pyrite's by over 1 eV, so levels may lie nearer one edge or both than is given.", "The remaining notes are on the crystal's structure and ground state.", "A real form can lie above another if it is made at high pressure or temperature. DFT can also misrank two forms, as r²SCAN puts rutile above anatase, and hcp Co above bcc."], "caution": "Some of these results are doubtful; see the notes after them.", "values": {"host_band_gap_eV": 2.66, "stable_charges": [0], "further_charges_may_be_stable": true, "transition_levels": []}, "structure": {"cell": {"a": 5.423, "c": 12.972}, "sites": [["La", "6a", 0, 0, 0.25], ["Co", "6b", 0, 0, 0], ["O", "18e", 0.4448, 0, 0.25]], "relaxed_in": "r²SCAN", "starting_structure": "a calculated one from the Materials Project"}, "ground_state": {"method": "r²SCAN", "program": "our DFT code", "energy_above_hull_meV_per_atom": 16, "magnetic_order": "none"}, "notes_on_the_results": {"notes": ["The perfect crystal gains by a distortion that a defect or a carrier set off in another calculation, so it is probably unstable at 0 K, and these numbers are for the undistorted form.", "The defect is neutral at every Fermi level, with no level found in the gap. No positive state was found to be stable in the gap. No negative state was found to be stable in the gap.", "Counting from the valence-band top, the study from r²SCAN's energies, in the same gap, has no level in the gap.", "At a charge of 0, it has 1 O at 1.41 Å.", "At a charge of 0, HSE06 leaves a force of 0.9 eV/Å, net of any in the perfect cell, on an atom, so that state might gain up to some tenths of an eV by relaxing.", "No run was made at a positive charge, since the search stops where PBEsol shows no level of the defect's own for more holes, so such a state isn't ruled out.", "The remaining notes are on the crystal's structure and ground state.", "The crystal lies 16 meV per atom above another structure of this formula, one from our own calculations in space group Pnma.", "In r²SCAN, a gap as narrow as this crystal's is often half the real one, or less."], "on_the_method": {"known_error": "This sort of defect wasn't checked systematically, but donors' levels deeper than 0.1 eV were 0.3 eV from measured ones on average, and anion vacancies' 0.5 eV."}}, "run_times": {"this_property": ["Our DFT code, r²SCAN single point (10 atoms, 108 k-points): 6 s on 4 vCPUs (AMD EPYC).", "Our DFT code, HSE06 single point with band energies (10 atoms, 5×5×5 k-mesh, bands at 3 k-points): 55 s on 16 vCPUs (AMD EPYC).", "Our DFT code, r²SCAN single point with band energies (10 atoms, 243 k-points, bands at 4 k-points): 8 s on 4 vCPUs (AMD EPYC).", "Our DFT code, r²SCAN DFPT Γ-point phonons, permittivity and Born charges with their ground state (10 atoms, 7×7×7 k-mesh, further k-points of its own for the field's response): 68 s on 16 vCPUs (AMD EPYC).", "pydefect, finite-size charge corrections, 3 runs: 2 to 3 s each on 4 vCPUs (AMD EPYC), summing to 7 s.", "Its runs, timed or not, include those on the perfect crystal, and the semilocal search for the defect's structures."]}}